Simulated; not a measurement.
{"property": "core-level binding energies and their shifts (XPS)", "surface": "AlN(0001), with NH₂ on three in four of the top Al atoms and NH₃ on the rest", "species": "AlMe3 (trimethylaluminium), adsorbed whole. Its Al is bonded to 1 N of the surface.", "structure_from": "r²SCAN+rVV10 in our DFT code relaxed it, after a search with a learned potential. It's the lowest structure found in which the adsorbate stays whole, and its reactions, which may lead lower, weren't searched for. In that functional it lies at -1.17 eV from the clean slab and the free adsorbate.", "series": ["Core levels after adsorption of the methylaluminium chlorides on AlN(0001), with NH₂ on three in four of the top Al atoms and NH₃ on the rest, changing the number of Cl", "Core levels after adsorption of compounds of Al on AlN(0001), with NH₂ on three in four of the top Al atoms and NH₃ on the rest, changing the ligands", "Core levels after adsorption of the compounds MMe3 on AlN(0001), with NH₂ on three in four of the top Al atoms and NH₃ on the rest, changing the central atom M", "Core levels after adsorption of AlMe3 on NHx-ended nitrides, changing the nitride", "Core levels after adsorption of AlMe3 on AlN(0001), changing how the surface is ended"], "slab": "The slab was cut from the bulk crystal, with 4 bilayers, and H on three in four of the back's N atoms, which fills its bands. The lowest 2 bilayers and those H are held. The best arrangements from annealing with the learned potential PET-MAD-S were at most 0.01 eV lower in DFT. Here its cell has 60 N, 49 Al, 45 H and 3 C in all, on 1.00 nm², which makes 1.00 of the added species per nm². The slab is undoped, so the field of the crystal's spontaneous polarisation isn't screened by carriers. Its lowest empty level lies at its back, which narrows its gap and can take an adsorbate's electron.", "definition": "A binding energy is the energy that takes one electron out of that atom's core shell, with the other electrons relaxed and the nuclei held, as in the main line of an X-ray photoelectron spectrum (XPS). It counts from the clean face's vacuum level, with the substrate's own lines held where they are on the clean face, as spectra are aligned in practice. A measured spectrum counts from the sample's Fermi level, and so lies several eV lower, so it's the distances between the lines here, the substrate's included, that compare with one. A shift is this line less the other, so that a positive one is a higher binding energy. Its initial-state part is the change in the depth of the shell's Kohn–Sham level without a hole, and its final-state part is the rest, which is negative where the hole is better screened. Satellites, multiplets and vibrations are left out.", "method": "Plane-wave PAW DFT in VASP 6.6.1, in r²SCAN, HSE06 and PBEsol, all on that one structure, with a cutoff of 450 eV, real-space projectors, Gaussian smearing of 0.05 eV, the Γ point, and the Coulomb kernel cut off across the vacuum. The PAW files are N_GW, Al_GW, H and C. Each energy is the difference of two self-consistent total energies, with and without the hole (ΔSCF). The hole is spherical and has no spin, and the rest of the core is frozen. The runs have no spin. The electron leaves the slab. Our own classical correction turns the thin slab, with a hole in every cell, into a thick solid with one hole. It treats the hole as a charge in a layered dielectric (after Komsa and Pasquarello, Phys. Rev. Lett. 110, 095505, 2013), whose permittivity is the slab's own answer to a field in r²SCAN. With a hole the bands' fillings are held, with few or no empty bands, so VASP's warnings of too few bands and of their order are expected. The energy is minimised until a step gains under 3 meV, or for at most 16 steps (twice, if those still gain over 30), in PBEsol from the ground state's orbitals, and then in each other functional from the last one's. That aims at the state which grows out of the ground state, though where the hole pulls an empty level down, electrons can drift into it. Charges are Bader's, from critic2, and count the hole's own. They're only a rough guide to a shift, since a hole makes its atom's basin swell, and the border between two atoms of one element moves easily. So a species' gain of Bader electrons overstates what the hole draws from the slab, most of all where its atom is bonded to the surface. A bond here is a distance within about 0.4 Å of the sum of two covalent radii.", "scale": "The calculation gives only differences, so each functional is made to match one measured line of each element, which no shift depends on: Al 2p3/2 at 72.7 eV from the Fermi level in aluminium (as given by Preobrajenski et al., 2021), with HSE06 made to match r²SCAN on AlCl3 gas instead; C 1s at 290.84 eV in CH4 gas (as given by Wang and Chong, 2025); N 1s at 405.52 eV in NH3 gas (as given by Jana and Herbert, 2023). ", "known_errors": "Our lab check was on OH, water and small molecules on oxides, half of them on TiO₂. r²SCAN missed 14 measured shifts between two lines of one element in one sample by 0.30 eV on average, or 11% of their mean size (HSE06 by 0.31 eV and PBEsol by 0.29 eV), and by 1.1 at most, and had the right sign in 14 of the 14 of 0.2 eV or more. It missed 4 distances between lines of unlike elements by 0.34 eV on average, or 0.16% (HSE06 by 0.26 eV and PBEsol by 0.53 eV), and by 0.5 at most. That met our own marks. It had no case like this one, with such a species on this sort of substrate, so these values' errors may be larger. The scale of Al is set in a metallic crystal, and carries over to other materials less well. On such scales r²SCAN's binding energies of gases were off from measurements by -0.1 to +0.1 eV for Sn, -1.2 to -0.3 eV for Ti, -1.1 to -0.3 eV for Cr, +0.3 to +0.4 eV for Fe and +0.2 to +0.9 eV for Co (at most 0.3%), and no other element was tested. A distance between such a line and another element's has that error too, and shifts between like compounds should be surer. On the molecules by which we chose the PAW files, r²SCAN's shifts differed on average from those of all-electron PySCF, whose whole core relaxes, by 0.15 eV for Al (6%; 6 molecules; 0.09 eV in the final-state part alone), 0.05 eV for C (1%; 10 molecules; 0.03 eV in the final-state part alone) and 0.04 eV for N (1%; 8 molecules; 0.02 eV in the final-state part alone). In tests on a few insulators and semiconductors, a line moved by 0.03 eV on average and 0.16 at most with the holes twice as far apart, at the same coverage (21 holes, in PBEsol); by 0.03 eV on average and 0.10 at most with a thicker slab (9 holes, in PBEsol); by 0.01 eV on average and 0.08 at most with a finer k-mesh (15 holes, in PBEsol); by 0.03 eV on average and 0.13 at most with a cutoff of 600 eV and exact projectors (9 holes, in r²SCAN). Between our thin slabs of one compound, the distance of the substrate's own lines from each other varies by up to about 0.4 eV (0.7 in SrTiO₃). No shift of a surface species from a free molecule was checked against measurements, and such a one also has the error of the face's vacuum level. The lines are for this coverage, and include the field of the species in the other cells. In three PBEsol tests outside metals, a quarter of the coverage moved a line by 0.14 to 0.37 eV, or 14 to 27% of the species' change to the vacuum level. A line also depends on its structure: bonds 0.02 Å shorter moved one molecule's Hf 4f by 0.22 eV.", "substrate": {"about": "Its own lines are of a hole on one atom near the clean slab's middle, which is only 6 Å under its outermost atoms, moved by their initial-state shifts to the mean of that element's atoms there.", "doubt": "This polar slab has a field of its own, which tilted the inner levels by about 0.38 eV a bilayer in a PBEsol test of one ending. That lowers the top's lines against the substrate's own by roughly 0.55 eV, which isn't taken out, and can be most of a shift.", "binding_energy_eV": {"Al 2p3/2": {"r²SCAN": 77.44, "HSE06": 77.35, "PBEsol": 77.28}, "N 1s": {"r²SCAN": 400.7, "HSE06": 400.76, "PBEsol": 400.84}}, "standard_deviation_of_those_atoms'_levels_in_r²SCAN_eV": {"Al": 0.2, "N": 0.01}, "electronic_permittivity_in_the_slab's_middle_in_r²SCAN": 4.3, "change_of_the_vacuum_level_from_the_clean_face's_in_r²SCAN_eV": 1.15}, "lines": [{"line": "Al 2p3/2", "atom": "Al1", "which_is": "Al in AlMe3, bonded to 3 C, and to N of the surface", "atoms_like_it_with_itself": 1, "bond_lengths_ang": {"C": [1.98, 1.99, 1.99], "surface N": [2.09]}, "height_over_the_clean_face's_outermost_heavy_atom_ang": 2.2, "binding_energy_eV": {"r²SCAN": 76.28, "HSE06": 76.21, "PBEsol": 76.22}, "shifts": [{"from": "the substrate's own line", "eV": {"r²SCAN": -1.15, "HSE06": -1.14, "PBEsol": -1.06}, "initial-state_part_in_r²SCAN_eV": -1.58, "final-state_part_in_r²SCAN_eV": 0.43}, {"from": "free AlMe3's Al bonded to 3 C", "eV": {"r²SCAN": -3.06, "HSE06": -3.09, "PBEsol": -3.1}, "initial-state_part_in_r²SCAN_eV": -1.67, "final-state_part_in_r²SCAN_eV": -1.39}], "in_r²SCAN": {"bader_charge_without_and_with_the_hole_e": [2.3, 2.34], "species'_gain_of_bader_electrons_with_the_hole": 0.21, "correction_for_the_hole's_images_already_included_eV": 3.81}}, {"line": "C 1s", "atom": "C2", "which_is": "C in AlMe3, bonded to 3 H and Al", "atoms_like_it_with_itself": 3, "bond_lengths_ang": {"H": [1.09, 1.09, 1.1], "Al": [1.99]}, "height_over_the_clean_face's_outermost_heavy_atom_ang": 2.8, "binding_energy_eV": {"r²SCAN": 287.02, "HSE06": 287.03, "PBEsol": 287.12}, "shifts": [{"from": "free AlMe3's C bonded to 3 H and Al", "eV": {"r²SCAN": -2.44, "HSE06": -2.45, "PBEsol": -2.42}, "initial-state_part_in_r²SCAN_eV": -1.31, "final-state_part_in_r²SCAN_eV": -1.13}], "in_r²SCAN": {"bader_charge_without_and_with_the_hole_e": [-0.67, -1.34], "species'_gain_of_bader_electrons_with_the_hole": 0.09, "range_of_the_like_atoms'_initial-state_shifts_from_this_one_eV": [-0.06, 0.13], "correction_for_the_hole's_images_already_included_eV": 3.89}}, {"line": "N 1s", "atom": "N3", "which_is": "surface N bonded to 2 H and Al, and to Al of the species", "atoms_like_it_with_itself": 1, "bond_lengths_ang": {"H": [1.03, 1.04], "Al": [1.95], "species Al": [2.09]}, "hydrogen_bonds": ["accepted from N, 2.23 Å from the H", "donated to N, 1.88 Å from the H", "donated to N, 2.06 Å from the H"], "height_over_the_clean_face's_outermost_heavy_atom_ang": 0.1, "binding_energy_eV": {"r²SCAN": 401.96, "HSE06": 401.97, "PBEsol": 401.95}, "shifts": [{"from": "the substrate's own line", "eV": {"r²SCAN": 1.26, "HSE06": 1.21, "PBEsol": 1.11}, "initial-state_part_in_r²SCAN_eV": 0.61, "final-state_part_in_r²SCAN_eV": 0.65}], "in_r²SCAN": {"bader_charge_without_and_with_the_hole_e": [-1.75, -1.51], "correction_for_the_hole's_images_already_included_eV": 3.48}}], "agreement_of_the_functionals": {"shifts_whose_sign_they_agree_on": 4, "shifts_whose_sign_they_disagree_on": 0, "their_mean_span": "0.08 eV, or 4% of the shifts' mean size"}, "clean_face's_top_atoms'_binding_energies_in_r²SCAN_eV": ["N bonded to 2 H and Al, 0.0 Å deep: 401.50", "Al bonded to 4 N, 1.8 Å deep: 77.08", "N bonded to 3 H and Al, 0.0 Å deep: 403.39", "N bonded to 4 Al, 2.5 Å deep: 400.50"], "structure": {"about": "In Å, with z along the outward normal. The atoms with lines are numbered, and the rest of the species and the slab's nearest atoms follow.", "cell_ang": [[10.752, 0.0, 0.0], [-5.376, 9.311, 0.0], [0.0, 0.0, 25.0]], "atoms": ["Al1 0.00 0.00 0.00", "C2 -1.74 -0.71 0.63", "N3 0.00 0.29 -2.07", "H -1.64 -0.65 1.72", "H -1.96 -1.76 0.41", "H -2.65 -0.14 0.40", "C 0.30 1.84 0.69", "H 0.35 1.76 1.78", "H -0.52 2.53 0.48", "H 1.23 2.32 0.38", "C 1.44 -1.24 0.59", "H 1.24 -1.35 1.66", "H 1.46 -2.26 0.19", "H 2.47 -0.85 0.52", "H -0.76 0.97 -1.98", "H 0.86 0.88 -2.02", "Al -0.01 0.17 -4.02", "H 2.05 -1.01 -1.61", "H -2.20 -0.82 -1.65", "H 0.00 -1.93 -1.82", "H 0.67 2.82 -1.76", "H -2.65 1.01 -1.63", "H -0.99 2.96 -1.90", "H -2.79 -2.30 -1.86", "H 0.69 -3.46 -1.86", "H 2.59 2.65 -1.69", "H 2.63 -3.48 -1.74", "H 3.47 -1.77 -1.71", "N 2.83 -1.19 -2.22", "N -2.85 -1.35 -2.22", "N -0.08 3.35 -2.21", "H 2.85 1.02 -1.63", "N -0.08 -2.87 -2.21", "N 2.50 1.78 -2.19", "H -0.99 -3.27 -1.93", "H -4.45 -0.40 -1.94", "N -2.61 1.86 -2.18", "H 0.01 4.34 -1.93"]}, "run_times": ["the ground state of a slab in VASP, in PBEsol and then r²SCAN and then HSE06, with its answer to a field (157 atoms): 967 s on 16 vCPUs (AMD EPYC).", "a core hole of a slab in VASP, in PBEsol and then r²SCAN and then HSE06, 3 runs (157 atoms): 482 to 621 s each on 16 vCPUs (AMD EPYC)."]}